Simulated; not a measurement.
{"material": "Ag(001) on Ti-ended Ti₃SiC₂(0001) (312 MAX structure)", "family": "metal films on conducting carbides and nitrides", "design": {"metal": "Ag(001)", "substrate": "Ti3SiC2(0001):Ti"}, "interface": "Ag(001) on Ti-ended Ti₃SiC₂(0001) (312 MAX structure)", "metal_structure": "fcc", "model": "A clean film on a clean face, at 0 K. It is strained to a common cell with at least six of its atoms to a layer, and never to a smaller one or a multiple of that, even where the two lattices match, so it usually meets the face at many different sites. The work of adhesion is the work to part them, or twice the metal's surface energy if that is less. The contact angle follows from it by the Young–Dupré equation.", "method": "r²SCAN+rVV10 with PAW at 450 eV, in the DFT code. The learned potential PET-MAD searched for the face's reconstruction and the film's placing, and DFT relaxed the lowest that it found, with the ceramic's lower half held and the film's outer layers rigid. There is no dipole correction. Each material's crystal and surface energy, and an insulator's band edges, were calculated once beforehand, and aren't among this design's timed runs.", "check_against_measurements": {"summary": "The work of adhesion was compared with published wetting, mostly read at second hand (Samsonov 1980, Xiao 1996, Nicholas 1998, Frage 2002, and others). Nearly all is of liquid drops, whose works were divided by 0.78, the median ratio of the liquids' measured tensions to the calculated surface energies. Only six pairs on these crystals were scored, too few for a verdict. Changes between Ag, Cu, Co and Ni on TiN were 0.89 J/m² off, against 1.68 for predicting none. The one change of substrate was 2.7 J/m² off, against a single doubtful angle for Co on ZrN, so the least change is supported only for a change of metal. On TiN and TiC, Ag, Cu, Co and Sn came out 0.5 to 1.2 J/m² too high. Pairs that reacted in the laboratory or were disputed were left out, though some are allowed here, such as Co on TiC. The angle was not scored, and the height is unchecked. Those six are all on the rock salt structure. Two that were found later, Cu on Mo₂C and Ag on Ti₂SnC, were missed by 0.1 and 0.2 J/m². The second was calculated to wet fully, so its value is just twice silver's surface energy. The other structures are unchecked, as are films of Sb, Bi and compounds.", "properties": {"work of adhesion": {"bar": "missed, with an error in a change of 1.30 J/m² where at most 0.45 was allowed, on 4 independent changes where 8 were needed", "least_change_taken_as_resolved": "1.5 J/m²"}}}, "warnings": ["This face's ending names its highest atoms, or an ionic crystal's highest cation, which needn't make up its whole outer plane."], "caution": "Some of these results are doubtful; see the notes after them.", "work_of_adhesion_J_per_m2": 2.59, "work_to_part_J_per_m2": 3.05, "work_to_part_before_sides_relax_J_per_m2": 3.17, "work_to_part_by_PET_MAD_J_per_m2": 2.84, "given_back_as_sides_relax_J_per_m2": {"film": 0.09, "ceramic": 0.02}, "contact_angle_degrees": 0, "metal_surface_energy_J_per_m2": 1.29, "ceramic_surface_energy_mean_of_both_faces_J_per_m2": 3.21, "first_layer_above_highest_ceramic_atom_angstrom": 2.31, "first_layer_to_nearest_ceramic_atom": {"Ag–Ti": {"least_angstrom": 2.62, "mean_angstrom": 2.72, "film_atoms": 11, "film_atoms_near_the_least": 11, "near_means_within_angstrom": 0.35}, "Ag–C": {"least_angstrom": 3.41, "mean_angstrom": 3.58, "film_atoms": 11, "film_atoms_near_the_least": 11, "near_means_within_angstrom": 0.35}, "Ag–Si": {"least_angstrom": 9.11, "mean_angstrom": 9.2, "film_atoms": 11, "film_atoms_near_the_least": 11, "near_means_within_angstrom": 0.35}}, "in_the_top_angstrom_of_a_cell_of_the_bare_face": "1 Ti", "area_angstrom2": 97.4, "film_principal_strains": [0.0624, 0.0037], "angle_as_laid_between_film_shortest_in_plane_bond_and_face_shortest_repeat_degrees": 13.9, "k_mesh": [3, 3, 1], "crystals": ["Ti₃SiC₂ is indexed in P63/mmc, with a = 3.062 Å, c = 17.650 Å, as DFT relaxed it. It started from the Crystallography Open Database's entry 9009647, which PET-MAD relaxed first."], "structure_relaxed_by_PET_MAD": {"cell_angstrom": [[4.592, -7.954, 0.0], [10.715, 2.651, 0.0], [0.0, 0.0, 35.219]], "elements": ["Ti", "Ti", "Ti", "Ti", "Ti", "Ti", "Ti", "Ti", "Ti", "Ti", "Ti", "Ti", "C", "C", "C", "C", "C", "C", "C", "C", "C", "C", "C", "C", "Ti", "Ti", "Ti", "Ti", "Ti", "Ti", "Ti", "Ti", "Ti", "Ti", "Ti", "Ti", "C", "C", "C", "C", "C", "C", "C", "C", "C", "C", "C", "C", "Ti", "Ti", "Ti", "Ti", "Ti", "Ti", "Ti", "Ti", "Ti", "Ti", "Ti", "Ti", "Si", "Si", "Si", "Si", "Si", "Si", "Si", "Si", "Si", "Si", "Si", "Si", "Ti", "Ti", "Ti", "Ti", "Ti", "Ti", "Ti", "Ti", "Ti", "Ti", "Ti", "Ti", "C", "C", "C", "C", "C", "C", "C", "C", "C", "C", "C", "C", "Ti", "Ti", "Ti", "Ti", "Ti", "Ti", "Ti", "Ti", "Ti", "Ti", "Ti", "Ti", "C", "C", "C", "C", "C", "C", "C", "C", "C", "C", "C", "C", "Ti", "Ti", "Ti", "Ti", "Ti", "Ti", "Ti", "Ti", "Ti", "Ti", "Ti", "Ti", "Si", "Si", "Si", "Si", "Si", "Si", "Si", "Si", "Si", "Si", "Si", "Si", "Ag", "Ag", "Ag", "Ag", "Ag", "Ag", "Ag", "Ag", "Ag", "Ag", "Ag", "Ag", "Ag", "Ag", "Ag", "Ag", "Ag", "Ag", "Ag", "Ag", "Ag", "Ag", "Ag", "Ag", "Ag", "Ag", "Ag", "Ag", "Ag", "Ag", "Ag", "Ag", "Ag", "Ag", "Ag", "Ag", "Ag", "Ag", "Ag", "Ag", "Ag", "Ag", "Ag", "Ag"], "positions_angstrom": [[7.649, 0.955, 21.229], [10.682, 0.873, 21.259], [3.083, -1.795, 21.317], [6.174, -1.761, 21.214], [9.124, -1.764, 21.218], [12.217, -1.76, 21.322], [4.624, -4.412, 21.259], [7.647, -4.479, 21.228], [10.688, -4.391, 21.26], [13.77, -4.373, 21.265], [6.121, -7.124, 21.271], [4.613, 0.846, 21.258], [9.183, 1.799, 20.18], [1.529, -0.921, 20.214], [4.602, -0.908, 20.193], [7.653, -0.844, 20.149], [10.695, -0.89, 20.199], [3.057, -3.544, 20.219], [6.14, -3.545, 20.186], [9.165, -3.541, 20.184], [12.232, -3.512, 20.192], [4.6, -6.188, 20.204], [7.656, -6.238, 20.199], [10.706, -6.168, 20.179], [-0.002, 0.001, 18.894], [3.06, -0.024, 18.9], [6.121, 0.007, 18.874], [9.182, 0.013, 18.877], [1.53, -2.662, 18.911], [4.589, -2.66, 18.896], [7.652, -2.656, 18.87], [10.711, -2.646, 18.894], [3.056, -5.296, 18.905], [6.121, -5.32, 18.89], [9.183, -5.311, 18.885], [12.241, -5.285, 18.885], [7.65, 0.89, 17.583], [10.717, 0.884, 17.595], [3.058, -1.779, 17.601], [6.118, -1.772, 17.587], [9.182, -1.766, 17.585], [12.243, -1.768, 17.6], [4.591, -4.426, 17.599], [7.65, -4.426, 17.589], [10.709, -4.416, 17.589], [13.777, -4.416, 17.596], [6.123, -7.08, 17.598], [4.585, 0.877, 17.59], [9.184, 1.773, 16.489], [1.53, -0.889, 16.494], [4.587, -0.889, 16.49], [7.65, -0.882, 16.483], [10.714, -0.881, 16.491], [3.059, -3.54, 16.496], [6.118, -3.54, 16.489], [9.18, -3.534, 16.485], [12.244, -3.532, 16.492], [4.591, -6.188, 16.494], [7.649, -6.192, 16.49], [10.71, -6.184, 16.485], [0.005, 0.002, 14.457], [3.056, -0.005, 14.456], [6.114, -0.001, 14.455], [9.187, 0.004, 14.455], [1.534, -2.655, 14.457], [4.585, -2.656, 14.457], [7.647, -2.654, 14.454], [10.718, -2.649, 14.456], [3.06, -5.303, 14.458], [6.12, -5.308, 14.456], [9.177, -5.304, 14.454], [12.246, -5.297, 14.456], [9.185, 1.768, 12.421], [1.531, -0.884, 12.421], [4.592, -0.884, 12.421], [7.654, -0.884, 12.421], [10.715, -0.884, 12.421], [3.062, -3.535, 12.421], [6.123, -3.535, 12.421], [9.185, -3.535, 12.421], [12.246, -3.535, 12.421], [4.592, -6.186, 12.421], [7.654, -6.186, 12.421], [10.715, -6.186, 12.421], [7.654, 0.884, 11.312], [10.715, 0.884, 11.312], [3.062, -1.768, 11.312], [6.123, -1.768, 11.312], [9.184, -1.768, 11.312], [12.246, -1.768, 11.312], [4.592, -4.419, 11.312], [7.654, -4.419, 11.312], [10.715, -4.419, 11.312], [13.777, -4.419, 11.312], [6.123, -7.07, 11.312], [4.592, 0.884, 11.312], [0.0, -0.0, 10.032], [3.062, -0.0, 10.032], [6.123, -0.0, 10.032], [9.185, -0.0, 10.032], [1.531, -2.652, 10.032], [4.592, -2.652, 10.032], [7.654, -2.652, 10.032], [10.716, -2.652, 10.032], [3.062, -5.303, 10.032], [6.123, -5.303, 10.032], [9.185, -5.303, 10.032], [12.246, -5.303, 10.032], [9.185, 1.767, 8.748], [1.531, -0.884, 8.748], [4.592, -0.884, 8.748], [7.654, -0.884, 8.748], [10.715, -0.884, 8.748], [3.062, -3.535, 8.748], [6.123, -3.535, 8.748], [9.185, -3.535, 8.748], [12.246, -3.535, 8.748], [4.592, -6.187, 8.748], [7.654, -6.187, 8.748], [10.715, -6.187, 8.748], [7.654, 0.884, 7.644], [10.715, 0.884, 7.644], [3.061, -1.768, 7.644], [6.123, -1.768, 7.644], [9.184, -1.768, 7.644], [12.246, -1.768, 7.644], [4.592, -4.419, 7.644], [7.654, -4.419, 7.644], [10.715, -4.419, 7.644], [13.777, -4.419, 7.644], [6.123, -7.07, 7.644], [4.592, 0.884, 7.644], [10.714, 2.65, 5.5], [3.06, -0.002, 5.5], [6.122, -0.002, 5.5], [9.183, -0.002, 5.5], [12.244, -0.002, 5.5], [4.591, -2.653, 5.5], [7.652, -2.653, 5.5], [10.714, -2.653, 5.5], [13.775, -2.653, 5.5], [6.122, -5.304, 5.5], [9.183, -5.304, 5.5], [12.244, -5.304, 5.5], [7.818, -3.355, 23.62], [5.105, -2.084, 23.63], [3.193, 0.102, 23.604], [5.745, -5.74, 23.606], [12.142, -3.813, 23.634], [10.194, -1.684, 23.668], [7.484, -0.266, 23.602], [9.916, -5.762, 23.618], [3.265, -4.262, 23.665], [12.07, 0.486, 23.645], [14.413, -5.663, 23.628], [7.828, -5.825, 25.618], [5.589, -3.948, 25.707], [3.308, -2.058, 25.733], [1.162, -0.08, 25.645], [12.135, -5.826, 25.583], [9.942, -3.758, 25.652], [7.692, -1.81, 25.839], [5.407, 0.08, 25.607], [14.247, -3.578, 25.66], [12.045, -1.613, 25.742], [9.787, 0.318, 25.644], [7.758, -3.876, 27.682], [5.531, -1.948, 27.682], [3.305, -0.02, 27.682], [5.67, -6.046, 27.682], [12.072, -3.636, 27.682], [9.845, -1.707, 27.682], [7.619, 0.221, 27.682], [9.984, -5.805, 27.682], [3.444, -4.118, 27.682], [11.933, 0.462, 27.682], [14.298, -5.564, 27.682], [7.827, -5.925, 29.719], [5.601, -3.997, 29.719], [3.374, -2.069, 29.719], [1.148, -0.14, 29.719], [12.141, -5.684, 29.719], [9.915, -3.756, 29.719], [7.688, -1.828, 29.719], [5.462, 0.1, 29.719], [14.229, -3.515, 29.719], [12.002, -1.587, 29.719], [9.776, 0.342, 29.719]]}, "structure_relaxed_by_DFT": {"cell_angstrom": [[4.592, -7.954, 0.0], [10.715, 2.651, 0.0], [0.0, 0.0, 35.219]], "elements": ["Ti", "Ti", "Ti", "Ti", "Ti", "Ti", "Ti", "Ti", "Ti", "Ti", "Ti", "Ti", "C", "C", "C", "C", "C", "C", "C", "C", "C", "C", "C", "C", "Ti", "Ti", "Ti", "Ti", "Ti", "Ti", "Ti", "Ti", "Ti", "Ti", "Ti", "Ti", "C", "C", "C", "C", "C", "C", "C", "C", "C", "C", "C", "C", "Ti", "Ti", "Ti", "Ti", "Ti", "Ti", "Ti", "Ti", "Ti", "Ti", "Ti", "Ti", "Si", "Si", "Si", "Si", "Si", "Si", "Si", "Si", "Si", "Si", "Si", "Si", "Ti", "Ti", "Ti", "Ti", "Ti", "Ti", "Ti", "Ti", "Ti", "Ti", "Ti", "Ti", "C", "C", "C", "C", "C", "C", "C", "C", "C", "C", "C", "C", "Ti", "Ti", "Ti", "Ti", "Ti", "Ti", "Ti", "Ti", "Ti", "Ti", "Ti", "Ti", "C", "C", "C", "C", "C", "C", "C", "C", "C", "C", "C", "C", "Ti", "Ti", "Ti", "Ti", "Ti", "Ti", "Ti", "Ti", "Ti", "Ti", "Ti", "Ti", "Si", "Si", "Si", "Si", "Si", "Si", "Si", "Si", "Si", "Si", "Si", "Si", "Ag", "Ag", "Ag", "Ag", "Ag", "Ag", "Ag", "Ag", "Ag", "Ag", "Ag", "Ag", "Ag", "Ag", "Ag", "Ag", "Ag", "Ag", "Ag", "Ag", "Ag", "Ag", "Ag", "Ag", "Ag", "Ag", "Ag", "Ag", "Ag", "Ag", "Ag", "Ag", "Ag", "Ag", "Ag", "Ag", "Ag", "Ag", "Ag", "Ag", "Ag", "Ag", "Ag", "Ag"], "positions_angstrom": [[7.654, 0.937, 21.204], [10.687, 0.876, 21.234], [3.082, -1.79, 21.282], [6.177, -1.765, 21.203], [9.134, -1.771, 21.204], [12.228, -1.752, 21.28], [4.627, -4.418, 21.237], [7.651, -4.475, 21.217], [10.701, -4.401, 21.228], [13.77, -4.381, 21.229], [6.124, -7.118, 21.244], [4.606, 0.855, 21.234], [9.181, 1.795, 20.169], [1.531, -0.914, 20.2], [4.61, -0.902, 20.189], [7.658, -0.852, 20.149], [10.699, -0.887, 20.19], [3.067, -3.541, 20.202], [6.143, -3.545, 20.179], [9.172, -3.543, 20.179], [12.238, -3.511, 20.178], [4.601, -6.188, 20.19], [7.658, -6.227, 20.188], [10.714, -6.171, 20.17], [0.0, -0.002, 18.869], [3.066, -0.022, 18.873], [6.125, 0.005, 18.852], [9.183, 0.008, 18.855], [1.532, -2.656, 18.883], [4.595, -2.656, 18.871], [7.656, -2.66, 18.846], [10.713, -2.643, 18.867], [3.059, -5.29, 18.875], [6.126, -5.32, 18.862], [9.185, -5.313, 18.857], [12.243, -5.279, 18.856], [7.654, 0.891, 17.592], [10.718, 0.885, 17.603], [3.063, -1.775, 17.61], [6.124, -1.77, 17.596], [9.184, -1.765, 17.594], [12.246, -1.765, 17.607], [4.595, -4.422, 17.606], [7.654, -4.425, 17.596], [10.713, -4.414, 17.597], [13.778, -4.413, 17.602], [6.126, -7.078, 17.606], [4.591, 0.879, 17.598], [9.186, 1.772, 16.496], [1.534, -0.888, 16.505], [4.592, -0.889, 16.498], [7.654, -0.881, 16.491], [10.719, -0.882, 16.5], [3.062, -3.538, 16.504], [6.122, -3.539, 16.496], [9.186, -3.536, 16.494], [12.247, -3.531, 16.497], [4.593, -6.189, 16.502], [7.654, -6.193, 16.497], [10.715, -6.185, 16.494], [0.004, -0.005, 14.453], [3.061, -0.005, 14.452], [6.117, 0.002, 14.45], [9.191, 0.002, 14.451], [1.531, -2.65, 14.454], [4.588, -2.657, 14.452], [7.655, -2.648, 14.45], [10.713, -2.649, 14.452], [3.068, -5.3, 14.453], [6.115, -5.304, 14.452], [9.186, -5.305, 14.45], [12.244, -5.298, 14.451], [9.185, 1.768, 12.421], [1.531, -0.884, 12.421], [4.592, -0.884, 12.421], [7.654, -0.884, 12.421], [10.715, -0.884, 12.421], [3.062, -3.535, 12.421], [6.123, -3.535, 12.421], [9.185, -3.535, 12.421], [12.246, -3.535, 12.421], [4.592, -6.186, 12.421], [7.654, -6.186, 12.421], [10.715, -6.186, 12.421], [7.654, 0.884, 11.312], [10.715, 0.884, 11.312], [3.062, -1.768, 11.312], [6.123, -1.768, 11.312], [9.184, -1.768, 11.312], [12.246, -1.768, 11.312], [4.592, -4.419, 11.312], [7.654, -4.419, 11.312], [10.715, -4.419, 11.312], [13.777, -4.419, 11.312], [6.123, -7.07, 11.312], [4.592, 0.884, 11.312], [0.0, -0.0, 10.032], [3.062, -0.0, 10.032], [6.123, -0.0, 10.032], [9.185, -0.0, 10.032], [1.531, -2.652, 10.032], [4.592, -2.652, 10.032], [7.654, -2.652, 10.032], [10.716, -2.652, 10.032], [3.062, -5.303, 10.032], [6.123, -5.303, 10.032], [9.185, -5.303, 10.032], [12.246, -5.303, 10.032], [9.185, 1.767, 8.748], [1.531, -0.884, 8.748], [4.592, -0.884, 8.748], [7.654, -0.884, 8.748], [10.715, -0.884, 8.748], [3.062, -3.535, 8.748], [6.123, -3.535, 8.748], [9.185, -3.535, 8.748], [12.246, -3.535, 8.748], [4.592, -6.187, 8.748], [7.654, -6.187, 8.748], [10.715, -6.187, 8.748], [7.654, 0.884, 7.644], [10.715, 0.884, 7.644], [3.061, -1.768, 7.644], [6.123, -1.768, 7.644], [9.184, -1.768, 7.644], [12.246, -1.768, 7.644], [4.592, -4.419, 7.644], [7.654, -4.419, 7.644], [10.715, -4.419, 7.644], [13.777, -4.419, 7.644], [6.123, -7.07, 7.644], [4.592, 0.884, 7.644], [10.714, 2.65, 5.5], [3.06, -0.002, 5.5], [6.122, -0.002, 5.5], [9.183, -0.002, 5.5], [12.244, -0.002, 5.5], [4.591, -2.653, 5.5], [7.652, -2.653, 5.5], [10.714, -2.653, 5.5], [13.775, -2.653, 5.5], [6.122, -5.304, 5.5], [9.183, -5.304, 5.5], [12.244, -5.304, 5.5], [7.758, -3.442, 23.624], [5.178, -2.033, 23.621], [3.193, 0.068, 23.557], [5.746, -5.769, 23.569], [12.153, -3.755, 23.582], [10.132, -1.712, 23.646], [7.585, -0.229, 23.576], [9.925, -5.755, 23.575], [3.31, -4.204, 23.624], [12.028, 0.456, 23.597], [14.374, -5.668, 23.581], [7.828, -5.856, 25.56], [5.581, -3.956, 25.638], [3.304, -2.054, 25.648], [1.143, -0.099, 25.563], [12.138, -5.784, 25.52], [9.938, -3.764, 25.595], [7.686, -1.815, 25.768], [5.423, 0.095, 25.541], [14.254, -3.554, 25.582], [12.041, -1.612, 25.66], [9.781, 0.317, 25.585], [7.754, -3.875, 27.554], [5.528, -1.947, 27.554], [3.301, -0.019, 27.554], [5.667, -6.045, 27.554], [12.068, -3.634, 27.554], [9.842, -1.706, 27.554], [7.615, 0.222, 27.554], [9.981, -5.804, 27.554], [3.44, -4.116, 27.554], [11.929, 0.463, 27.554], [14.295, -5.562, 27.554], [7.824, -5.924, 29.592], [5.598, -3.996, 29.592], [3.371, -2.068, 29.592], [1.144, -0.139, 29.592], [12.138, -5.683, 29.592], [9.912, -3.755, 29.592], [7.685, -1.827, 29.592], [5.458, 0.102, 29.592], [14.225, -3.514, 29.592], [11.999, -1.586, 29.592], [9.772, 0.343, 29.592]]}, "work_of_adhesion_is_capped": "The calculated work to part is larger than the metal's own work of cohesion, so the work of adhesion is the latter. The work to part is the interface's, and a margin of under about 0.1 J/m² doesn't settle which would break first.", "notes_on_the_results": {"known_limit": "The work to part is the strained film's, while the metal's surface energy is the unstrained one. The contact angle, the cap on the work of adhesion and any interface energy therefore mix the two, and may be biased where the strain changes the film's area by over 5%, as it does in this cell. The size of that bias wasn't calculated. "}, "run_times": ["search of a film's placings with PET-MAD (188 atoms): 89 s on 16 vCPUs (AMD EPYC).", "r²SCAN+rVV10 relaxation of a slab, 5 runs (44 to 188 atoms): 81 to 898 s each on 16 vCPUs (AMD EPYC, Intel Xeon)."]}